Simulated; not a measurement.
{"formula": "CaCrP2O7", "space_group": "P-1", "property": "surface energy and band edges", "of": {"face": "(1 0 1)", "termination": "half a plane of O, with Cr at 0.27 Å beneath it as cut"}, "method": {"name": "r²SCAN+U (U = 1 eV on Cr) on a slab, with HSE06 for the band edges that are marked so", "program": "dft", "known_error": "Magnets with a gap are untested, and on ten faces of other crystals ionisation energies were on average 0.8 eV too low in r²SCAN and 0.4 eV off in HSE06, and up to 1.7 and 1.1 too low. No slab in those tests had a U."}, "notes": ["The slab was started in the crystal's magnetic order, and no other was tried at the face.", "The band edges are the crystal's own, and leave out the face's states in the gap.", "The moments are sizes, for each element's outermost atoms, however deep those lie. Each is within a sphere whose radius is about 0.4 of its atom's shortest bond, so a change in that bond at the face changes the value by that alone.", "The cut leaves half of one plane on each side, and a face that ends in a whole plane can have very different values.", "The cut breaks 7.0 Ca–O (2.47 to 2.69 Å) and 3.5 Cr–O (2.04 Å) bonds per nm², besides 3.5 Cr–O (2.71 Å) contacts, for the two new faces together.", "In the slab's middle, the orbitals that have a U started from the crystal's own filling. Near its faces they went on from a thinner slab's, which had started from that too. The free atoms were slightly shaken. The outer ions' other fillings weren't searched, and one may lie lower.", "The slab is bare and stoichiometric. A learned potential (PET-OMat) chose its cut and starting positions, from which r²SCAN+U relaxed it, with its middle held. A reconstruction may have been missed.", "The remaining notes are on the crystal's structure and ground state.", "In our tests on oxides, the gap in r²SCAN with a U missed measured ones by 0.5 eV on average, and was about as often too wide as too narrow.", "r²SCAN+U can choose the wrong magnetic order, or give one to a crystal that really has none."], "caution": "Some of these results are doubtful; see the notes after them.", "structure": {"cell": {"a": 6.398, "b": 6.45, "c": 7.052, "alpha": 67.43, "beta": 84.96, "gamma": 82.29}, "sites": [["Ca", "2i", 0.151, 0.226, 0.353], ["Cr", "2i", 0.333, 0.3988, 0.7388], ["P", "2i", 0.1611, 0.7359, 0.2377], ["P", "2i", 0.3638, 0.8656, 0.8227], ["O", "2i", 0.0136, 0.4004, 0.7714], ["O", "2i", 0.0908, 0.8848, 0.3562], ["O", "2i", 0.2211, 0.8999, 0.0118], ["O", "2i", 0.2524, 0.7138, 0.7544], ["O", "2i", 0.3516, 0.5625, 0.3227], ["O", "2i", 0.357, 0.109, 0.6641], ["O", "2i", 0.4169, 0.2329, 0.1031]], "relaxed_in": "r²SCAN+U (U = 1 eV on Cr)", "starting_structure": "a calculated one from the Materials Project", "slab": {"atoms": 110, "thickness_A": 23.2, "surface_cell": {"a": 6.45, "b": 9.1, "gamma": 78.3}}}, "values": {"surface_energy_J_per_m2": 0.51, "ionisation_energy_eV": 5.25, "electron_affinity_eV": 3.02, "ionisation_energy_hse06_eV": 6.17, "electron_affinity_hse06_eV": 2.04, "gap_at_face_eV": 1.31, "filled_surface_states_above_valence_top_eV": 0.34, "empty_surface_states_below_conduction_bottom_eV": 0.59, "tensile_surface_stress_averaged_over_directions_N_per_m": 0.8, "outer_atoms_move_out_from_slab_middle_A": {"O": {"least": -0.14, "greatest": -0.03}}, "moment_within_spheres_of_topmost_atoms_μB": {"Cr": 3.13}, "their_moment_within_spheres_in_the_crystal_μB": {"Cr": 3.15}}, "ground_state": {"method": "r²SCAN+U", "program": "dft", "energy_above_hull_meV_per_atom": 26, "magnetic_order": "ferromagnetic", "kind_of_order_is_decided_in_this_method": false}, "notes_on_the_results": {"notes": ["In HSE06 the crystal and the slab may have their open shells in different states, so its band edges are less sure.", "The remaining notes are on the crystal's structure and ground state.", "Another structure of this formula, a measured one (COD 1534853) in space group P-1 too but with its atoms arranged differently, lies 10 meV per atom below the crystal.", "The magnetic order is undecided, since the lowest states are too close to rank with confidence."]}, "run_times": {"this_property": ["The learned potential PET-OMat, first guess at the structure, which DFT may not use (22 atoms): 17 s on 4 vCPUs (AMD EPYC).", "The learned potential PET-OMat, screening and relaxations of candidate slabs, 4 runs: from 3.8 min (at most 96 atoms, 1 face) to 17 min (at most 96 atoms, 16 faces) on 16 vCPUs (AMD EPYC), summing to 31 min.", "r²SCAN+U relaxation in a fixed cell, 9 runs (spin-polarised): from 33 s (22 atoms, 48 k-points, 7 steps) to 3.8 min (110 atoms, 6 k-points, cell with vacuum, 7 steps) on 16 vCPUs (AMD EPYC), summing to 14 min.", "r²SCAN+U single point, 12 runs (spin-polarised): from 11 s (22 atoms, 48 k-points) to 2.7 min (110 atoms, 12 k-points, cell with vacuum) on 16 vCPUs (AMD EPYC), summing to 10 min.", "r²SCAN+U single point with band energies, 4 runs (spin-polarised): from 11 s (22 atoms, 36 k-points, bands at 1 k-point) to 6.1 min (110 atoms, 12 k-points, bands at 17 k-points, cell with vacuum) on 16 vCPUs (AMD EPYC), summing to 11 min.", "HSE06 single point with band energies (22 atoms, 36 k-points, bands at 3 k-points, spin-polarised): 50 s on 16 vCPUs (AMD EPYC).", "HSE06 single point, 3 runs (4 k-points, spin-polarised, cell with vacuum): from 13 min (44 atoms) to 57 min (66 atoms) on 16 vCPUs (AMD EPYC), summing to 89 min.", "Together these used 42 vCPU-hours.", "These runs were for 3 cuts of its faces together."]}}